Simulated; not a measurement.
{"formula": "SrSn2Cl6·5H2O", "space_group": "C2/c", "property": "point defect", "of": {"defect": "O on Cl's site", "site": ["Cl", "8f", 0.1416, 0.1739, 0.9634]}, "method": {"name": "DD-RSH-CAM supercell at one k-point, with the atoms held where r²SCAN+rVV10 left them after a search in PBEsol, and corrected for its size", "program": "VASP 6.6.1, with our DFT code for the band gap and the permittivities, and pydefect 0.10.1 for the correction"}, "notes": ["Only the nearest neighbours are listed, so longer bonds may be left out.", "In our tests on nine oxides of Zn, Cd or main-group metals, DD-RSH-CAM's gap was always wider than the measured one, by 0.7 eV on average. So this gap may be too wide, and levels may lie nearer one edge or both than is given.", "The remaining notes are on the crystal's structure and ground state.", "The gap in r²SCAN+rVV10 is typically 20 to 30% too narrow, by our tests."], "caution": "Some of these results are doubtful; see the notes after them.", "values": {"host_band_gap_eV": 6.15, "stable_charges": [1, -1], "transition_levels": [{"charges": "+1/-1", "above_valence_band_eV": 2.4, "below_conduction_band_eV": 3.76}]}, "structure": {"cell": {"a": 14.737, "b": 11.898, "c": 8.95, "beta": 115.77}, "sites": [["Sr", "4e", 0, 0.0076, 0.25], ["Sn", "8f", 0.1331, 0.3954, 0.9806], ["O", "4e", 0, 0.218, 0.25], ["O", "8f", 0.0757, 0.0911, 0.5627], ["O", "8f", 0.1822, 0.0737, 0.3152], ["H", "8f", 0.0573, 0.2673, 0.2741], ["H", "8f", 0.0567, 0.1702, 0.5439], ["H", "8f", 0.1489, 0.0936, 0.6241], ["H", "8f", 0.1861, 0.117, 0.2259], ["H", "8f", 0.2226, 0.1152, 0.4157], ["Cl", "8f", 0.0576, 0.3668, 0.5935], ["Cl", "8f", 0.1416, 0.1739, 0.9634], ["Cl", "8f", 0.1909, 0.3592, 0.3004]], "relaxed_in": "r²SCAN+rVV10", "starting_structure": "a calculated one from the Materials Project"}, "ground_state": {"method": "r²SCAN+rVV10", "program": "our DFT code", "energy_above_hull_meV_per_atom": 2, "magnetic_order": "none"}, "notes_on_the_results": {"notes": ["Charges from +1 to −1 were calculated, in a supercell of 96 atoms whose images lie 10.6 Å apart. There, at one mean-value k-point, away from Γ, VASP relaxed twelve defect structures with PBEsol, and then, with r²SCAN+rVV10, the best at each charge that the defect held. A relaxation stops, often at its first step in the second functional, once it is predicted to gain under 4 meV more in the first or 8 meV in the second, and that gain is counted. One that runs out of steps may have up to 50 meV left. The size correction (after Kumagai and Oba) uses a static permittivity of 9.8 to 15.2 by axis. Of three sites it is on the one that is lowest at a charge of −1, by 0.13 and 0.52 eV in PBEsol. Its other charges were started only there, and on another site its levels may differ.", "VASP then ran DD-RSH-CAM on three of the defect's structures and on the perfect cell, with the atoms held. Those are the states that were stable in r²SCAN or might become so, and the hybrid hasn't tested any other charge. The valence-band top is the perfect cell's highest level, moved by r²SCAN's step from its k-point to the true top, and the gap of 6.2 eV is DD-RSH-CAM's by our DFT code. These values leave out spin–orbit coupling, which narrows the ground state's gap by 0.09 eV. DD-RSH-CAM's share of exact exchange falls from 100% at short range to 31% at long range, which is the inverse of the crystal's electronic permittivity, and is half way between at 0.4 Å.", "As the Fermi level rises through the gap, the defect's charge goes from +1 to −1. (+1/−1) lies 2.40 eV above the valence-band top and 3.76 eV below the conduction-band bottom. It takes more than one electron at once (negative U), and there the charge 0 lies 0.31 eV higher.", "Counting from the valence-band top, the study from r²SCAN+rVV10's energies, in HSE06's gap of 4.8 eV, has (+1/−1) at 1.47 eV. That puts (+1/−1) 3.35 eV below HSE06's conduction-band bottom.", "At a charge of −1, it has 2 H at 1.77 to 3.22 Å, 2 Sn at 2.11 Å and 1 Sr at 2.96 Å, where Cl had 3 H at 2.25 to 3.23 Å, 2 Sn at 2.65 to 3.24 Å and 1 Sr at 3.03 Å (of which 1 H is now 3.27 Å away), and lies 0.3 Å off the site, and 2 Sn atoms have moved 0.7 to 0.9 Å towards the defect's site. At a charge of +1, it has 2 H at 1.85 to 3.10 Å, 2 Sn at 1.97 to 2.24 Å and 1 Sr at 2.83 Å, where Cl had 3 H at 2.25 to 3.23 Å, 2 Sn at 2.65 to 3.24 Å and 1 Sr at 3.03 Å (of which 1 H is now 3.23 Å away), and lies 0.6 Å off the site, and one Sn atom has moved 1.2 Å towards the defect's site.", "At a charge of +1, DD-RSH-CAM leaves a force of 0.7 eV/Å, net of any in the perfect cell, on an atom, so that state might gain up to some tenths of an eV by relaxing."], "on_the_method": {"known_error": "This sort of defect wasn't checked systematically, but donors' levels deeper than 0.1 eV were 0.4 eV from measured ones on average, and anion vacancies' 0.2 eV."}}, "run_times": {"this_property": ["Our DFT code, r²SCAN DFPT permittivity and Born charges with their ground state (48 atoms, 18 k-points, further k-points of its own for the field's response): 50 s on 16 vCPUs (AMD EPYC).", "Our DFT code, RPA@r²SCAN dielectric matrix at one q-point with its ground state (48 atoms, 1 k-point, 2,948 empty bands, 100 eV screening cutoff): 2.5 min on 16 vCPUs (AMD EPYC).", "Our DFT code, DD-RSH-CAM single point (48 atoms, 12 k-points): 2.0 min on 32 vCPUs (AMD EPYC).", "Our DFT code, DD-RSH-CAM's screened stand-in single point with band energies (48 atoms, 12 k-points, bands at 3 k-points): 4.0 min on 32 vCPUs (AMD EPYC).", "Our DFT code, r²SCAN single point, 2 runs (48 atoms): 11 s (18 k-points) and 36 s (75 k-points) on 16 vCPUs.", "Our DFT code, r²SCAN single point with band energies, 3 runs (48 atoms, 18 k-points): from 26 s (bands at 45 k-points) to 37 s (bands at 75 k-points) on 16 vCPUs (AMD EPYC), summing to 93 s.", "Our DFT code, HSE06 single point with band energies (48 atoms, 12 k-points, bands at 4 k-points): 3.1 min on 32 vCPUs (AMD EPYC).", "Our DFT code, r²SCAN single point with band energies (48 atoms, 36 k-points, bands at 4 k-points): 13 s on 16 vCPUs (AMD EPYC).", "Our DFT code, r²SCAN DFPT Γ-point phonons, permittivity and Born charges with their ground state (48 atoms, 18 k-points, further k-points of its own for the field's response): 2.3 min on 16 vCPUs (AMD EPYC).", "pydefect, finite-size charge corrections, 16 runs: 2 to 4 s each on 4 vCPUs, summing to 37 s.", "Its runs, timed or not, include those on the perfect crystal, and the semilocal search for the defect's structures."]}}